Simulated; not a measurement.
{"formula": "Sc2TiO5", "space_group": "Cmcm", "property": "relaxed structure and formation energy", "method": {"name": "r²SCAN", "program": "dft", "known_error": "On oxides and halides in our tests, it missed measured formation enthalpies by 0.07 eV per atom and volumes by 1% on average. Its competing phases and elements may have used any of our builds. Put on one zero, their energies agreed within 0.13 meV per atom in nine of ten, but about one magnetic run in fifty ended in another state."}, "notes": ["A learned potential took the relaxation's first steps, and DFT finished it. No distortion of lower symmetry was looked for, except any that an order of spins or orbitals brings, so the crystal may be unstable against one.", "The hull is built from a list of measured and predicted phases of these elements, in the same method. Most of those were relaxed by a learned potential and then loosely by DFT, which in a few left the potential's cell as it was.", "In our tests the cohesive energies of 22 transition metals missed by 0.4 eV per atom on average, and a compound carries its elements' errors in proportion.", "A label such as O1 counts that element's sites, in the structure's order.", "The formation energy is relative to hcp Sc (ferromagnetic in r²SCAN, unlike the real metal; the moments lower that metal by about 40 meV per Sc atom), ω-Ti (lower in r²SCAN than its usual form) and O₂ molecules.", "In a wide-gap oxide of Ti, V, Nb, Ta, Mo or W, the gap in r²SCAN is typically 0 to 15% below the measured edge of absorption, by our tests."], "structure": {"cell": {"a": 3.872, "b": 10.256, "c": 10.063}, "sites": [["Sc", "8f", 0, 0.142, 0.0649], ["Ti", "4c", 0, 0.8222, 0.25], ["O", "4c", 0, 0.2634, 0.25], ["O", "8f", 0, 0.0488, 0.6205], ["O", "8f", 0, 0.2993, 0.5838]], "relaxed_in": "r²SCAN", "before_relaxation": {"source": "a calculated one from the Open Quantum Materials Database", "space_group": "Cmcm", "cell": {"a": 3.881, "b": 10.203, "c": 10.041}, "sites": [["Sc", "8f", 0, 0.1413, 0.0647], ["Ti", "4c", 0, 0.8183, 0.25], ["O", "4c", 0, 0.2611, 0.25], ["O", "8f", 0, 0.0487, 0.6209], ["O", "8f", 0, 0.3017, 0.5834]]}}, "values": {"formation_energy_eV_per_atom": -3.656, "energy_above_hull_meV_per_atom": 7, "cohesive_energy_eV_per_atom": 7.02, "band_gap_eV": 3.62, "gap_is_direct": false, "least_direct_gap_eV": 3.73, "density_g_per_cm3": 3.62, "volume_Å3_per_atom": 12.49, "magnetic_order": "none", "dimensions_of_bonding": 3, "is_polar": false, "nearest_neighbours_Å": {"Ti–O": 1.86, "Sc–O": 2.04}, "neighbours": {"Sc": "6 O at 2.04 to 2.24 Å", "Ti": "6 O (2 at 1.86, 2 at 2.03 and 2 at 2.09 Å)", "O1": "2 Ti at 2.03 Å (145° apart) and 2 Sc at 2.24 Å", "O2": "1 Ti at 1.86 Å and 2 Sc at 2.04 and 2.10 Å", "O3": "3 Sc (2 at 2.04 and 1 at 2.20 Å) and 1 Ti at 2.09 Å"}, "shortest_distances_of_other_pairs_Å": {"Sc–Ti": 3.19, "Sc–Sc": 3.19, "Ti–Ti": 3.87}, "lowest_mixture_of_other_formulas": [{"formula": "Sc2O3", "space_group": "Ia-3", "share_of_atoms": 0.625, "formation_energy_eV_per_atom": -3.857, "structure_is_from": "the Materials Project"}, {"formula": "TiO2", "space_group": "I4_1/amd", "share_of_atoms": 0.375, "formation_energy_eV_per_atom": -3.326, "structure_is_from": "the Materials Project"}], "energy_above_that_mixture_meV_per_atom": 2}, "notes_on_the_results": {"notes": ["Through its 6 O, Sc shares edges with 3 Sc and 3 Ti, and corners with 3 Sc (Sc–O–Sc 113 to 144°) and 1 Ti. Through its 6 O, Ti shares edges with 6 Sc, and corners with 2 Sc and 2 Ti (Ti–O–Ti 145°).", "The crystal lies 7 meV per atom above another structure of this formula, one from the Materials Project in space group Cmc2_1. That structure has a formation energy of −3.663 eV per atom and 12.5 Å³ per atom, and is listed with 16 atoms in its primitive cell. On its own mesh of k-points, that structure's gap is 3.7 eV in r²SCAN.", "The TiO₂ in the mixture lies 14 meV per atom below its usual form, which is in space group P4_2/mnm (COD 9001681).", "No moments survive from a start with parallel spins.", "The band gap is indirect, from a point near k = (0.29, 0, 0) to a point near k = (0, 0.11, 0). The least direct gap lies at Γ. Here k is in the reciprocal axes of the conventional cell."]}, "run_times": {"relaxation_and_ground_state": ["The learned potential PET-MAD, first guess at the structure, which DFT may not use (16 atoms): 12 s on 4 vCPUs (AMD EPYC).", "r²SCAN single point, 2 runs (16 atoms): 8 s (48 k-points, spin-polarised) and 10 s (192 k-points) on 4 vCPUs (AMD EPYC).", "r²SCAN relaxation (16 atoms, 48 k-points, 6 steps): 15 s on 4 vCPUs (AMD EPYC).", "r²SCAN single point with band energies (16 atoms, 48 k-points, bands at 83 k-points): 8 s on 16 vCPUs (AMD EPYC).", "r²SCAN single point with band energies, 2 runs (16 atoms, 48 k-points): 10 s (bands at 27 k-points) and 11 s (bands at 21 k-points) on 4 vCPUs (AMD EPYC).", "Together these used 6.5 vCPU-minutes."]}}